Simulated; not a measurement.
{"material": "amorphous SiO₂/largely crystalline HfO₂ with an oxide layer of Sn", "family": "dipole layers between amorphous silica and largely crystalline hafnia", "design": {"dopant": "Sn", "codopant": null, "share": 50}, "added_cations_1e14_per_cm2": {"Sn": 7.26}, "method": "Learned potentials made this structure. NEP89 quenched the two films, and PET-MAD relaxed them, and then, with every mass set to 25 u, melted the middle of the stack at 5000 K, held it at 3200 K for 4.5 ps, cooled it to 1400 K in 9 ps and then to 100 K, and relaxed it. r²SCAN at 500 eV (PAW, Γ point, dipole correction) then relaxed it for up to 12 steps, towards 0.12 eV/Å. Atoms tagged 0 stayed where the potentials put them, and those tagged 2 moved as one body. The undoped stacks' and crystalline oxides' values were calculated beforehand in the DFT code, with the same PAW files. A threshold shift is the vacuum step of a blank, which is the same stack with a layer of HfO₂, less this stack's.", "check_against_measurements": "This method missed its check: for six elements, differences between mean shifts were 0.32 V off, where 0.25 was allowed and predicting no change gives 0.44. That supports a large change's direction, and not its size. The other quantities are unchecked. No measured shift was compared for Sn.", "limits": "There is no silicon channel, gate metal or fixed charge, and the layer was put at the interface by hand. The potentials have no explicit long-range electrostatics. PET-MAD's energies favour large dipoles more than r²SCAN's do, so it probably exaggerates differences between layers. The slab's free faces can set its gap. The melt's height is fixed by an assumed volume for each oxide, which the added thickness mostly repeats.", "note": "This is one small glass. Its step scatters from glass to glass by 0.6 to 1.2 V, depending on the layer, so only the mean of many is a prediction. A state's shares are as the DFT code divides it among the atoms, and another division would give other shares.", "zero_of_the_shifts": "The blank only adds HfO₂ to HfO₂, which should shift nothing, yet its vacuum step lies 0.26 ± 0.05 V from that of the stack with no layer, for an unknown cause. So the zero of these shifts is unsure by about that much, and those from the blank were mostly more negative than the measured ones. This layer's mean shift is negative from the blank and positive from the stack with no layer, so the calculation doesn't show which way it moves a threshold.", "threshold_shift_of_all_cells_V": {"mean": -0.005, "standard_error": 0.066, "cells": 121, "mean_from_the_stack_with_no_layer": 0.246}, "r2SCAN": {"vacuum_step_hafnia_less_silica_eV": -2.671, "slab_gap_eV": 0.915, "highest_filled_state_shares": {"O": 0.94, "Si": 0.06, "Hf": 0.0, "Sn": 0.0}, "lowest_empty_state_shares": {"O": 0.59, "Si": 0.0, "Hf": 0.07, "Sn": 0.34}, "threshold_shift_V": 1.924, "largest_force_left_eV_per_angstrom": 0.8, "dopants": {"Sn": {"effective_coordination_number": 4.85, "oxygen_bond_angstrom": 2.03, "share_of_its_oxygens_on_Si": 0.23, "share_of_its_oxygens_on_Hf": 0.84}}, "Si_O_Si_bridges": 44, "oxygens_on_one_Si": 9, "O_O_bonds": 0}, "structure_from_the_learned_potentials": {"cell_angstrom": [10.5, 10.5, 29.0], "elements": "O Si Si O Si Si O O O O O O O O Si Si O Si O O Si O Si O O O O O O O O O Si Si Si Si O Si O O O O O O O O O Si Si Si O O Si O Si Si Si O O Si O Si O O O O O O O O Si O O O O Hf O Hf Hf O O Hf O O Hf O O O O O O O O O Hf O O O O Hf Hf O Hf Hf Hf O O Hf O Hf O O Hf Hf Hf O Hf O Hf Hf O Hf O O O O O O O O O O O O Hf O O Hf O O Hf Hf O O O Sn O O O O O O O Sn Sn Sn Sn O O O O O O O O Sn Sn Sn", "tags": "001111010100100111101010100001111000001110011111100001000101111000001001212112212111211222221112121212211222212222211212111111122121111222211212111111111111111111111111", "positions_angstrom": [[3.792, 8.636, 7.557], [7.759, 6.128, 5.824], [9.228, 1.008, 9.184], [5.12, 9.53, 12.076], [10.388, 8.756, 8.718], [1.285, 8.593, 11.499], [2.529, 9.743, 5.628], [3.91, 5.159, 9.738], [0.84, 8.974, 7.431], [9.634, 7.349, 8.83], [9.82, 1.981, 7.959], [0.315, 0.647, 5.94], [0.869, 8.792, 9.978], [5.934, 2.507, 5.533], [5.158, 8.145, 8.298], [4.869, 0.098, 13.267], [7.931, 3.854, 11.814], [3.248, 1.0, 8.97], [3.887, 1.253, 12.656], [5.305, 6.587, 7.916], [10.426, 0.782, 12.01], [7.894, 6.068, 7.435], [4.661, 5.073, 11.183], [7.062, 10.428, 5.488], [7.787, 1.186, 9.872], [6.581, 5.103, 5.376], [7.075, 1.338, 7.686], [5.059, 8.904, 5.25], [7.426, 7.683, 5.415], [5.067, 8.247, 9.892], [2.88, 8.336, 11.589], [6.598, 3.319, 9.411], [7.333, 4.368, 10.358], [0.003, 4.905, 5.963], [1.467, 10.311, 6.713], [2.9, 5.617, 5.757], [6.392, 8.9, 7.556], [5.436, 4.038, 5.841], [4.587, 3.553, 11.764], [3.949, 5.869, 12.416], [5.487, 1.36, 10.6], [0.161, 3.307, 5.81], [8.515, 2.015, 5.637], [6.193, 5.465, 10.765], [0.734, 2.007, 12.716], [10.266, 1.142, 10.454], [2.975, 2.113, 10.174], [7.85, 4.623, 13.215], [6.305, 1.683, 9.145], [7.073, 1.446, 6.067], [10.377, 5.223, 7.562], [4.625, 1.343, 8.265], [3.629, 8.592, 5.921], [8.649, 5.036, 9.683], [6.535, 8.962, 5.917], [9.963, 1.967, 6.339], [4.356, 5.309, 8.181], [9.034, 0.535, 12.843], [9.2, 5.596, 5.242], [4.201, 2.07, 11.257], [3.356, 10.163, 9.913], [4.106, 9.11, 10.869], [9.331, 9.961, 8.679], [1.372, 5.433, 5.289], [4.016, 4.548, 5.17], [2.956, 5.472, 7.382], [5.168, 4.098, 7.456], [2.117, 0.875, 7.786], [7.748, 3.55, 14.46], [3.246, 7.139, 5.349], [9.157, 5.873, 8.415], [6.678, 5.744, 13.266], [4.301, 7.448, 23.83], [8.336, 3.763, 17.628], [0.803, 10.262, 23.785], [6.017, 7.582, 19.587], [4.284, 8.505, 20.042], [0.803, 3.642, 22.295], [4.303, 8.894, 22.308], [9.074, 5.549, 13.849], [6.055, 5.057, 21.814], [2.446, 8.536, 19.098], [7.349, 5.857, 16.131], [6.761, 8.986, 15.204], [4.302, 3.641, 22.297], [10.039, 2.189, 18.718], [10.325, 0.199, 15.33], [6.054, 10.307, 21.824], [0.802, 5.008, 23.77], [7.8, 10.261, 23.785], [7.805, 5.008, 23.77], [2.553, 5.056, 21.814], [7.688, 8.503, 20.076], [0.753, 8.123, 17.747], [3.575, 2.917, 16.492], [7.8, 2.204, 23.826], [10.263, 3.186, 15.401], [7.8, 7.448, 23.829], [6.78, 1.693, 18.876], [6.051, 6.304, 23.4], [7.28, 7.071, 14.581], [4.3, 2.202, 23.828], [0.803, 8.895, 22.311], [9.234, 4.653, 16.033], [6.139, 3.504, 19.37], [2.553, 2.527, 22.013], [9.553, 7.781, 22.019], [7.802, 8.895, 22.309], [9.551, 10.308, 21.829], [5.464, 5.645, 16.909], [6.051, 7.781, 22.017], [2.552, 10.308, 21.826], [9.552, 6.302, 23.4], [9.551, 1.06, 23.409], [2.552, 6.303, 23.4], [0.784, 8.704, 20.214], [8.419, 1.348, 17.903], [0.802, 2.204, 23.825], [9.578, 8.364, 19.19], [6.052, 1.056, 23.407], [7.906, 3.849, 20.212], [9.55, 4.49, 19.213], [2.479, 6.437, 18.807], [2.197, 1.197, 16.004], [1.808, 10.419, 18.357], [8.894, 8.309, 14.081], [1.412, 8.265, 15.193], [9.551, 2.529, 22.015], [4.306, 10.26, 23.782], [10.043, 6.542, 15.881], [4.303, 5.007, 23.771], [3.2, 8.764, 17.068], [0.834, 3.99, 20.168], [5.993, 5.68, 18.964], [8.461, 10.292, 14.533], [9.553, 5.056, 21.813], [6.05, 2.528, 22.014], [7.801, 3.643, 22.296], [2.553, 7.782, 22.018], [4.285, 3.724, 20.198], [1.442, 6.411, 16.718], [2.552, 1.058, 23.408], [2.519, 3.03, 18.271], [0.802, 7.448, 23.829], [0.345, 4.907, 17.515], [0.136, 7.154, 14.036], [2.685, 3.355, 14.681], [5.056, 6.885, 15.127], [4.904, 1.509, 16.163], [0.844, 9.951, 12.277], [7.806, 1.223, 15.949], [5.236, 3.733, 17.587], [3.37, 5.356, 16.517], [2.619, 4.631, 19.601], [6.306, 2.321, 15.066], [4.862, 8.774, 15.939], [1.077, 2.055, 14.606], [9.024, 9.966, 18.114], [4.1, 9.867, 14.498], [6.305, 0.798, 13.73], [1.692, 5.872, 14.612], [5.656, 7.778, 17.6], [9.212, 6.433, 19.03], [5.098, 4.08, 15.14], [0.521, 7.324, 12.148], [1.334, 1.597, 19.454], [1.388, 9.832, 16.406], [3.568, 5.23, 14.257]]}, "structure_after_r2SCAN": {"cell_angstrom": [10.5, 10.5, 29.0], "elements": "O Si Si O Si Si O O O O O O O O Si Si O Si O O Si O Si O O O O O O O O O Si Si Si Si O Si O O O O O O O O O Si Si Si O O Si O Si Si Si O O Si O Si O O O O O O O O Si O O O O Hf O Hf Hf O O Hf O O Hf O O O O O O O O O Hf O O O O Hf Hf O Hf Hf Hf O O Hf O Hf O O Hf Hf Hf O Hf O Hf Hf O Hf O O O O O O O O O O O O Hf O O Hf O O Hf Hf O O O Sn O O O O O O O Sn Sn Sn Sn O O O O O O O O Sn Sn Sn", "tags": "001111010100100111101010100001111000001110011111100001000101111000001001212112212111211222221112121212211222212222211212111111122121111222211212111111111111111111111111", "positions_angstrom": [[3.792, 8.636, 7.557], [7.759, 6.128, 5.824], [9.224, 1.025, 9.178], [5.11, 9.572, 12.078], [10.387, 8.756, 8.713], [1.309, 8.653, 11.479], [2.529, 9.743, 5.628], [3.902, 5.189, 9.739], [0.84, 8.974, 7.431], [9.634, 7.351, 8.851], [9.82, 1.981, 7.959], [0.315, 0.647, 5.94], [0.877, 8.824, 9.972], [5.934, 2.507, 5.533], [5.158, 8.145, 8.298], [4.85, 0.216, 13.178], [7.963, 3.896, 11.836], [3.239, 1.02, 8.95], [3.818, 1.323, 12.6], [5.305, 6.587, 7.916], [10.497, 0.863, 11.979], [7.894, 6.068, 7.435], [4.678, 5.12, 11.148], [7.062, 10.428, 5.488], [7.784, 1.207, 9.878], [6.581, 5.103, 5.376], [7.075, 1.338, 7.686], [5.059, 8.904, 5.25], [7.426, 7.683, 5.415], [5.071, 8.269, 9.899], [2.894, 8.363, 11.596], [6.597, 3.34, 9.423], [7.356, 4.378, 10.353], [0.003, 4.905, 5.963], [1.467, 10.311, 6.713], [2.9, 5.617, 5.757], [6.392, 8.9, 7.556], [5.436, 4.038, 5.841], [4.507, 3.624, 11.788], [4.015, 5.979, 12.39], [5.474, 1.436, 10.61], [0.161, 3.307, 5.81], [8.515, 2.015, 5.637], [6.214, 5.473, 10.773], [0.769, 2.08, 12.761], [10.289, 1.216, 10.442], [2.955, 2.172, 10.124], [7.99, 4.754, 13.182], [6.301, 1.702, 9.128], [7.073, 1.446, 6.067], [10.377, 5.223, 7.562], [4.625, 1.343, 8.265], [3.629, 8.592, 5.921], [8.672, 5.04, 9.699], [6.535, 8.962, 5.917], [9.963, 1.967, 6.339], [4.356, 5.309, 8.181], [9.096, 0.626, 12.822], [9.2, 5.596, 5.242], [4.164, 2.142, 11.208], [3.346, 10.212, 9.942], [4.108, 9.139, 10.855], [9.334, 9.966, 8.725], [1.372, 5.433, 5.289], [4.016, 4.548, 5.17], [2.956, 5.472, 7.382], [5.168, 4.098, 7.456], [2.117, 0.875, 7.786], [7.827, 3.725, 14.476], [3.246, 7.139, 5.349], [9.157, 5.873, 8.415], [6.877, 5.931, 13.194], [4.53, 7.303, 23.724], [8.359, 4.044, 17.685], [1.033, 10.117, 23.679], [6.213, 7.726, 19.517], [4.472, 8.552, 20.001], [1.032, 3.498, 22.189], [4.533, 8.749, 22.202], [9.284, 5.552, 13.839], [6.285, 4.912, 21.707], [2.656, 8.784, 19.133], [7.449, 6.026, 16.051], [6.916, 9.251, 15.159], [4.532, 3.497, 22.191], [10.075, 2.301, 18.536], [10.578, 0.234, 15.247], [6.284, 10.162, 21.717], [1.032, 4.863, 23.664], [8.03, 10.117, 23.678], [8.034, 4.864, 23.664], [2.783, 4.911, 21.708], [7.923, 8.563, 19.991], [1.018, 8.303, 17.675], [3.89, 3.096, 16.335], [8.03, 2.059, 23.72], [10.237, 3.14, 15.583], [8.03, 7.304, 23.722], [6.85, 1.798, 18.683], [6.281, 6.159, 23.294], [7.317, 7.269, 14.524], [4.53, 2.057, 23.722], [1.032, 8.751, 22.204], [9.29, 4.774, 16.039], [6.398, 3.691, 19.163], [2.783, 2.383, 21.906], [9.782, 7.636, 21.912], [8.032, 8.75, 22.203], [9.781, 10.163, 21.722], [5.578, 5.946, 16.822], [6.281, 7.636, 21.911], [2.782, 10.164, 21.719], [9.781, 6.158, 23.294], [9.78, 0.916, 23.303], [2.782, 6.159, 23.294], [0.977, 8.563, 20.14], [8.474, 1.373, 17.76], [1.032, 2.059, 23.718], [9.768, 8.45, 19.127], [6.282, 0.912, 23.301], [8.127, 3.782, 20.134], [9.746, 4.567, 19.24], [2.691, 6.517, 18.694], [2.032, 1.448, 16.449], [1.938, 10.639, 18.687], [9.037, 8.378, 14.125], [1.64, 8.201, 15.148], [9.781, 2.384, 21.908], [4.536, 10.115, 23.676], [10.166, 6.632, 15.938], [4.533, 4.863, 23.664], [3.408, 9.166, 17.097], [1.151, 3.746, 19.955], [6.115, 5.863, 18.88], [8.63, 10.347, 14.494], [9.783, 4.911, 21.706], [6.28, 2.384, 21.908], [8.031, 3.498, 22.189], [2.783, 7.637, 21.912], [4.541, 3.754, 20.05], [1.583, 6.419, 16.697], [2.782, 0.914, 23.302], [2.89, 3.356, 18.093], [1.032, 7.303, 23.723], [0.513, 4.892, 17.495], [0.223, 7.151, 14.023], [2.708, 3.272, 14.652], [5.279, 7.205, 15.126], [5.078, 1.58, 16.088], [0.898, 10.027, 12.262], [7.938, 1.332, 15.812], [5.505, 3.971, 17.339], [3.529, 5.497, 16.268], [2.877, 4.765, 19.628], [6.424, 2.393, 14.86], [5.045, 9.086, 15.918], [1.046, 2.104, 14.669], [9.166, 10.032, 17.961], [4.107, 10.061, 14.489], [6.302, 0.922, 13.567], [1.654, 5.757, 14.565], [5.815, 8.024, 17.56], [9.484, 6.514, 19.003], [5.13, 4.1, 14.839], [0.543, 7.395, 12.15], [1.462, 2.003, 18.378], [1.578, 9.794, 16.319], [3.494, 5.134, 14.073]]}, "run_times": ["melt and quench of 2 cells with the learned potential PET-MAD, 64 runs (168 atoms): 2,210 to 6,397 s each on 4 vCPUs (AMD EPYC, Intel Xeon).", "r²SCAN relaxation, 126 runs (168 atoms): 108 to 1,826 s each on 16 vCPUs (AMD EPYC, Intel Xeon).", "HSE06 single point, 4 runs (168 atoms): 455 to 894 s each on 16 vCPUs (AMD EPYC, Intel Xeon)."]}